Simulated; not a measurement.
{"formula": "Sr3Zn4Ge4", "space_group": "Immm", "property": "optical response and colour of a metal", "method": {"name": "r²SCAN", "program": "dft", "known_error": "In our tests on 21 metals, its reflectance near 633 nm missed the measured one by 4 percentage points in the median, but by 19 to 28 in copper, TiN and AuAl₂, and in an earlier test by 38 in VN."}, "notes": ["The spectrum is that of independent particles, without local fields or spin–orbit coupling. The free electrons' damping isn't calculated, but taken as 0.1 eV. The transitions between bands are smeared by 0.1 eV, and their lifetimes, which would smooth peaks and dips, are left out.", "A reflectance is a flat surface's at normal incidence, and the colour is that of its mirror reflection in daylight. They and ε are means over polarisations. The film is free-standing and has that mean ε, and the sunlight is AM1.5G. The sphere is far smaller than the wavelength, and a value for a range is a mean over photon energy.", "The lowest plasmon is taken as the first energy at which ε₁ rises through zero with an ε₂ under 2, or under 5 if that zero is sharp. The strongest peak of energy loss can lie far higher. Over 8 eV ε₁ often grazes zero, so the plasmon can be many eV wide, and another zero could have counted. Its energy hasn't been tested against measurement."], "values": {"unscreened_plasma_energy_of_free_electrons_eV": 3.05, "least_unscreened_plasma_energy_over_polarisations_eV": 1.2, "polarisation_of_plasmon_and_onset": "along a", "lowest_plasmon_eV": 12.62, "interband_onset_eV": null, "reflectance_percent": {"450 nm": 54, "550 nm": 48, "633 nm": 44, "650 nm": 43}, "permittivity_at_633_nm": {"ε1": 12, "ε2": 16}, "interband_ε2": {"0.5 eV": 13, "0.75 eV": 12, "1 eV": 12, "1.25 eV": 12, "1.5 eV": 11, "2 eV": 16, "3 eV": 15, "5 eV": 6.8}, "colour_CIELAB": {"L*": 75, "a*": -2, "b*": -5, "C*": 6}, "sunlight_absorbed_by_an_opaque_piece_percent": 54, "daylight_through_a_10_nm_film_percent": 23, "width_of_hyperbolic_range_eV": 0.27, "absorption_of_a_small_sphere_in_water_um2_per_um3": {"400 to 700 nm": 11, "700 to 1350 nm": 6.3}, "mean_interband_ε2_from_800_to_2500_nm": 12}, "structure": {"cell": {"a": 4.319, "b": 4.499, "c": 25.321}, "sites": [["Sr", "2a", 0, 0, 0], ["Sr", "4j", 0.5, 0, 0.1497], ["Zn", "4i", 0, 0, 0.2506], ["Zn", "4j", 0.5, 0, 0.4042], ["Ge", "4i", 0, 0, 0.4501], ["Ge", "4j", 0.5, 0, 0.306]], "relaxed_in": "r²SCAN", "starting_structure": "a calculated one from the Alexandria database"}, "ground_state": {"method": "r²SCAN", "program": "dft", "energy_above_hull_meV_per_atom": 6, "magnetic_order": "none"}, "notes_on_the_results": {"notes": ["The free electrons' plasma energy is 3.05 eV (3.7 along a, 3.5 along b and 1.2 along c). The plasmon is given for light polarised along a, where the crystal conducts best. That polarisation's ε₁ first rises through zero at 1.12 eV, but with an ε₂ of 10 that is too damped to count as a plasmon. The lowest zero that is sharp, or has little loss, is the plasmon at 12.62 eV.", "Up to 8 eV, the mean ε₂ of the transitions between bands has a local peak of 23 at 2.6 eV. For light polarised along a, the ε₂ of the transitions between bands is already over 1 at 0.3 eV, the lowest energy that is looked at, so no onset is given. A clear window, in which it stays under 1 just above the plasmon, is looked for only where the plasmon lies under 5 eV.", "At 633 nm, by axis, ε is 14 + 15i along a, 11 + 5.6i along b and 10 + 27i along c. Depending on the polarisation, it reflects 44% along a, 33% along b and 54% along c, a contrast of 22 points by the unrounded values.", "Between 0.5 and 5 eV, a small sphere of it in water absorbs with its most prominent peak at 1.12 eV, where its cross-section for each volume is 8.0 μm² per μm³ and ε is 1.5 + 6.9i for the polarisation that absorbs most. By 5 eV that cross-section has risen further, to 79. The sphere's plasmon needs ε₁ near −3.5 and a small ε₂.", "From 0.3 eV, the lowest energy that is looked at, to 0.57 eV the crystal is hyperbolic: ε₁ is negative for one polarisation and positive for another, and in both larger in size than ε₂. The loss matters least at 0.35 eV, where ε is −103 + 52i along a, −91 + 36i along b and 32 + 15i along c. Its upper end is set by the positive ε₁, and just beyond it ε is 27 + 27i along c."]}, "run_times": {"this_property": ["r²SCAN single point with independent-particle optics (11 atoms, 240 k-points, 85 empty bands, k·p interpolation between the k-points): 65 min on 4 vCPUs (AMD EPYC)."]}}